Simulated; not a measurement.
{"formula": "CrAsSe", "space_group": "P2_13", "property": "relaxed structure and formation energy", "method": {"name": "r²SCAN", "program": "dft", "known_error": "On compounds other than oxides and halides in our tests, it missed measured formation enthalpies by 0.06 eV per atom and volumes by 1.6% on average. Its competing phases and elements may have used any of our builds. Put on one zero, their energies agreed within 0.13 meV per atom in nine of ten, but about one magnetic run in fifty ended in another state."}, "notes": ["A learned potential took the relaxation's first steps, and DFT finished it. No distortion of lower symmetry was looked for, except any that an order of spins or orbitals brings, so the crystal may be unstable against one.", "The hull is built from a list of measured and predicted phases of these elements, in the same method. Most of those were relaxed by a learned potential and then loosely by DFT, which in a few left the potential's cell as it was.", "In our tests the cohesive energies of 22 transition metals missed by 0.4 eV per atom on average, and a compound carries its elements' errors in proportion.", "Our list of phases has no other structure of this formula, so none was compared.", "r²SCAN can choose the wrong magnetic order, or give one to a crystal that really has none."], "caution": "Some of these results are doubtful; see the notes after them.", "values": {"formation_energy_eV_per_atom": -0.516, "energy_above_hull_meV_per_atom": 39, "cohesive_energy_eV_per_atom": 3.48, "band_gap_eV": 1.12, "gap_is_direct": false, "least_direct_gap_eV": 1.47, "density_g_per_cm3": 5.95, "volume_Å3_per_atom": 19.16, "magnetic_order": "ferromagnetic", "kind_of_order_is_decided_in_this_method": true, "net_moment_μB_per_formula_unit": 3.0, "dimensions_of_bonding": 3, "is_polar": false, "nearest_neighbours_Å": {"As–Se": 2.43, "Cr–As": 2.54}, "neighbours": {"Cr": "3 As at 2.54 Å and 3 Se at 2.58 Å [CrAs₃Se₃ octahedron, angles 85 to 95°]", "As": "1 Se at 2.43 Å and 3 Cr at 2.54 Å", "Se": "1 As at 2.43 Å and 3 Cr at 2.58 Å"}, "lowest_mixture_of_other_formulas": [{"formula": "Cr2Se3", "space_group": "R-3", "share_of_atoms": 0.556, "formation_energy_eV_per_atom": -0.834, "structure_is_from": "the Materials Project"}, {"formula": "CrAs2", "space_group": "Pnnm", "share_of_atoms": 0.333, "formation_energy_eV_per_atom": -0.276, "structure_is_by_analogy": true}, {"formula": "As", "share_of_atoms": 0.111}], "energy_above_that_mixture_meV_per_atom": 39}, "structure": {"cell": {"a": 6.126}, "sites": [["Cr", "4a", 0.0024, 0.0024, 0.0024], ["As", "4a", 0.6161, 0.6161, 0.6161], ["Se", "4a", 0.3875, 0.3875, 0.3875]], "relaxed_in": "r²SCAN", "before_relaxation": {"source": "a calculated one from the Alexandria database", "space_group": "P2_13", "cell": {"a": 6.13}, "sites": [["Cr", "4a", 0.0019, 0.0019, 0.0019], ["As", "4a", 0.618, 0.618, 0.618], ["Se", "4a", 0.3858, 0.3858, 0.3858]]}}, "notes_on_the_results": {"notes": ["Through its 3 Se, Cr shares corners with 6 Cr (Cr–Se–Cr 115°). That count leaves out As.", "The formation energy is relative to antiferromagnetic bcc Cr, black As (not its usual form) and trigonal Se.", "The band gap is indirect, from a point near k = (0.39, 0, 0.37) to a point near k = (0.47, 0.47, 0.47). Both edges of the gap belong to the majority spin. The least direct gap within one spin lies at a point near k = (0.39, 0.01, 0.32). Here k is in the reciprocal axes of the conventional cell.", "Without a U, the gap in r²SCAN of a compound with moments on an open d shell can be several times too narrow."]}, "run_times": {"relaxation_and_ground_state": ["The learned potential PET-OMat, first guess at the structure, which DFT may not use (12 atoms): 12 s on 4 vCPUs (AMD EPYC).", "r²SCAN single point, 7 runs: from 7 s (12 atoms, 54 k-points, light settings) to 28 s (12 atoms, 250 k-points, spin-polarised) on 4 vCPUs (AMD EPYC), summing to 1.9 min.", "r²SCAN single point, 7 runs (spin-polarised): from 11 s (24 atoms, 32 k-points, light settings) to 20 s (24 atoms, 98 k-points) on 16 vCPUs (AMD EPYC), summing to 98 s.", "r²SCAN relaxation (12 atoms, 54 k-points, spin-polarised, 5 steps): 27 s on 4 vCPUs (AMD EPYC).", "r²SCAN relaxation (24 atoms, 4×4×4 k-mesh, spin-polarised, 5 steps): 32 s on 16 vCPUs (AMD EPYC).", "r²SCAN single point with band energies, 4 runs (12 atoms, 250 k-points, spin-polarised): from 13 s (bands at 14 k-points) to 17 s (bands at 34 k-points) on 16 vCPUs (AMD EPYC), summing to 59 s.", "r²SCAN single point with band energies (12 atoms, 250 k-points, bands at 7 k-points, spin-polarised): 32 s on 4 vCPUs (AMD EPYC).", "Together these used 63 vCPU-minutes."]}}